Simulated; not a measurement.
{"host": "amorphous Zr₆₁Ni₃₉", "what": "The cells of an amorphous conductor, as hosts for diffusing guests.", "lab_check": "Only four hosts' densities were compared with measured ones, and with no pass mark. The main method's was 3% under that of Ta–Si–N (from Pokela et al.'s atomic density, 1991), 7% over that of Ni–P (Ogi et al., 2002), 0.2% under that of CuZr (as quoted in arXiv:2508.11989), and 3% under that of Pd₄Si (as quoted by Rodríguez et al., 2022).", "method": "Plane-wave PAW r²SCAN, with a Gaussian smearing of 0.1 eV. The lattices and values are on a shifted 2×2×2 mesh, and the atoms were last relaxed at the one k-point (¼, ¼, ¼). PBEsol's and RPBE's densities only scale those cells to the same pressure. The states at the Fermi level are a mean over 0.5 eV, of both spins. Neighbours lie within 0.45 Å of the sum of the two covalent radii.", "cells": "3 periodic cells with no surface, chosen from four or five for a low energy and no strong Bragg peak, though so small a cell can be partly ordered or demixed. Learned potentials quenched them from the melt (NEP89, under 1 GPa, at about 1 and 2 K/ps). The learned PET-MAD-S 1.6 annealed each briefly and kept whichever of 530 or more local disturbances, swaps of unlike atoms among them, lowered it, and r²SCAN relaxed it to about zero stress. Such a glass can still settle further, and a deposited film can be more porous, less pure or crystalline.", "atoms_in_a_cell": {"Ni": 39, "Zr": 61}, "in_r²SCAN_without_spin": {"density_g_cm3": 7.21, "one_cell's_rough_bulk_modulus_GPa": 120, "states_at_the_Fermi_level_per_eV_and_atom": 0.94}, "density_g_cm3": {"r²SCAN": 7.21, "PBEsol": 7.41, "RPBE": 6.95}, "neighbours_in_r²SCAN": {"Ni around Ni": {"count": 1.74, "mean_Å": 2.61}, "Zr around Ni": {"count": 7.74, "mean_Å": 2.79}, "Ni around Zr": {"count": 4.95, "mean_Å": 2.79}, "Zr around Zr": {"count": 9.42, "mean_Å": 3.32}}, "cells_in_r²SCAN_Å": [{"lattice": [[12.113, -0.044, 0.244], [-0.044, 12.373, -0.013], [0.241, -0.014, 12.083]], "atoms": "Ni 1.79 6.08 6.37; Ni 8.90 6.48 10.73; Ni 0.88 2.66 2.94; Ni 4.55 2.24 8.69; Ni 7.12 2.17 7.99; Ni 10.38 5.54 2.52; Ni 4.90 7.97 4.25; Ni 9.28 4.87 0.43; Ni 6.56 7.63 2.38; Ni 3.48 10.02 11.45; Ni 8.64 8.27 3.81; Ni 10.97 12.20 10.29; Ni 7.51 9.44 0.68; Ni 1.76 1.55 0.80; Ni 1.66 4.81 10.52; Ni 3.54 6.22 9.06; Ni 0.22 2.44 7.85; Ni 11.05 7.66 10.60; Ni 9.28 1.16 2.07; Ni 6.81 11.13 5.92; Ni 3.85 2.27 6.17; Ni 7.84 5.59 2.44; Ni 7.87 0.04 3.87; Ni 6.30 11.31 1.48; Ni 3.29 10.41 3.51; Ni 9.72 9.21 7.61; Ni 10.97 3.71 4.43; Ni 5.80 9.90 8.14; Ni 4.52 2.79 0.69; Ni 11.68 10.93 2.98; Ni 7.28 6.11 7.09; Ni 2.02 7.03 1.83; Ni 5.73 3.95 2.97; Ni 2.81 0.01 5.45; Ni 10.66 2.27 6.35; Ni 1.22 8.86 10.79; Ni 1.95 8.55 6.82; Ni 4.23 12.04 9.87; Ni 1.65 10.87 7.48; Zr 6.12 7.28 9.14; Zr 11.37 -0.04 7.45; Zr 4.11 10.06 5.97; Zr 0.59 5.40 3.47; Zr 1.04 6.90 8.94; Zr 2.37 0.79 8.03; Zr 6.48 1.51 10.50; Zr 9.61 1.90 8.96; Zr 11.17 9.71 12.22; Zr 9.62 10.33 5.33; Zr 8.70 3.36 3.42; Zr 3.43 4.79 4.92; Zr 9.60 6.23 4.88; Zr 11.78 7.88 6.28; Zr 9.61 6.71 8.15; Zr 8.68 8.92 10.24; Zr 2.43 4.00 8.14; Zr 8.43 0.85 6.14; Zr 10.91 0.88 4.10; Zr 5.51 4.33 7.57; Zr 8.66 3.96 6.63; Zr 1.79 0.14 2.94; Zr 7.75 4.45 9.75; Zr 6.82 4.05 0.62; Zr 4.25 7.10 6.74; Zr 9.41 2.28 11.84; Zr 1.30 2.33 5.41; Zr 6.67 1.33 1.86; Zr 3.28 1.97 10.81; Zr 10.89 4.71 10.23; Zr 9.22 10.84 2.31; Zr 11.35 8.35 3.23; Zr 4.98 12.32 4.09; Zr 6.68 9.80 3.71; Zr 0.80 10.60 5.04; Zr 3.60 2.46 3.05; Zr 4.59 9.20 1.60; Zr 6.47 5.95 4.60; Zr 0.34 2.27 10.34; Zr 6.10 2.65 5.11; Zr 1.54 11.59 10.64; Zr 11.77 9.78 9.05; Zr 11.73 4.71 6.99; Zr 7.33 8.57 6.52; Zr 11.53 0.30 0.87; Zr 4.42 6.00 2.04; Zr 3.31 7.34 11.47; Zr 11.31 3.41 1.49; Zr 8.74 11.76 11.61; Zr 1.54 9.70 1.38; Zr 4.02 12.27 0.73; Zr 8.20 11.35 8.49; Zr 12.09 6.66 0.53; Zr 5.44 0.19 7.47; Zr 3.25 9.43 8.92; Zr 5.98 10.34 10.76; Zr 2.40 7.93 4.16; Zr 6.58 7.03 11.93; Zr 4.75 4.65 10.65; Zr 2.17 4.31 0.76; Zr 9.09 7.45 1.23"}, {"lattice": [[11.873, -0.033, 0.078], [-0.031, 12.234, -0.151], [0.077, -0.152, 12.47]], "atoms": "Ni 8.41 5.52 2.31; Ni 8.81 2.27 7.81; Ni 0.66 0.24 9.96; Ni 6.34 8.56 3.21; Ni 9.08 10.48 1.29; Ni 0.53 4.75 9.40; Ni 7.77 1.66 3.60; Ni 5.55 0.12 2.03; Ni 3.08 11.47 10.18; Ni 2.95 1.41 2.52; Ni 9.69 0.45 2.37; Ni 0.68 1.03 6.20; Ni 5.99 5.46 7.17; Ni 6.24 0.98 8.64; Ni 11.49 7.95 4.07; Ni 9.15 10.87 5.55; Ni 3.86 3.81 2.95; Ni 11.78 10.83 6.02; Ni 6.53 1.94 11.12; Ni 9.14 2.45 11.77; Ni 3.08 6.25 2.57; Ni 0.68 10.98 1.22; Ni 4.58 11.80 5.89; Ni 4.15 4.85 0.70; Ni 4.07 8.59 1.84; Ni 5.02 3.88 10.92; Ni 2.65 9.34 8.61; Ni 9.43 7.68 8.55; Ni 9.71 5.00 12.35; Ni 10.73 1.80 9.72; Ni 3.82 9.54 6.32; Ni 11.57 3.66 3.60; Ni 7.33 7.54 7.18; Ni 2.83 6.80 6.83; Ni 6.44 9.05 10.49; Ni 0.41 5.61 11.84; Ni 1.77 4.45 6.83; Ni 10.35 11.29 9.81; Ni 8.90 3.87 4.37; Zr 11.21 6.13 1.82; Zr 1.79 2.79 4.81; Zr 8.91 8.42 3.10; Zr 7.47 6.70 9.88; Zr 7.71 11.40 3.38; Zr 8.78 5.49 7.24; Zr 4.03 1.93 6.95; Zr 7.61 0.98 0.80; Zr 4.64 2.34 0.62; Zr 7.23 4.23 12.27; Zr 8.04 9.94 8.41; Zr 1.96 1.03 12.02; Zr 9.64 3.20 1.96; Zr 11.08 8.87 0.76; Zr 4.05 1.64 9.83; Zr 10.92 3.43 6.83; Zr 10.50 0.12 7.64; Zr 4.96 1.48 4.19; Zr 5.59 6.50 1.94; Zr 10.94 10.71 3.55; Zr 10.43 5.73 4.68; Zr 4.03 9.19 11.12; Zr 6.24 9.85 0.95; Zr 4.92 7.76 8.14; Zr 1.57 5.95 4.52; Zr 1.27 2.41 8.52; Zr 4.83 6.38 11.21; Zr 8.42 0.74 9.95; Zr 1.07 10.17 11.04; Zr 4.41 4.60 5.25; Zr 4.27 7.55 4.68; Zr 3.73 4.82 8.46; Zr 9.89 8.53 6.10; Zr 2.48 4.24 11.17; Zr 1.98 11.63 7.73; Zr 1.91 7.22 9.79; Zr 10.14 1.42 4.75; Zr 8.30 7.31 0.40; Zr 11.46 9.36 8.62; Zr 8.86 9.77 11.27; Zr 7.27 6.26 4.70; Zr 6.71 9.43 5.69; Zr 1.70 8.90 2.88; Zr 7.17 3.10 5.94; Zr 4.61 10.47 3.73; Zr 6.66 3.59 9.00; Zr 10.72 0.04 12.35; Zr 0.45 1.16 2.29; Zr 11.64 3.05 11.94; Zr 2.18 7.26 0.40; Zr 2.09 11.82 4.45; Zr 5.02 10.82 8.25; Zr 10.69 7.05 10.65; Zr 11.83 6.33 7.57; Zr 1.68 4.02 1.77; Zr 7.27 0.16 6.49; Zr 5.71 11.65 11.14; Zr 1.38 8.83 6.09; Zr 6.54 3.69 2.79; Zr 9.72 4.18 9.78; Zr 3.20 11.26 1.09"}, {"lattice": [[11.887, 0.04, -0.28], [0.039, 12.129, -0.008], [-0.285, -0.012, 12.531]], "atoms": "Ni 5.86 9.88 11.06; Ni 9.29 2.53 2.22; Ni 6.57 1.57 6.99; Ni 9.38 4.25 9.45; Ni 6.84 4.90 4.42; Ni 5.64 6.14 2.35; Ni 2.51 5.87 9.15; Ni 5.07 2.87 11.48; Ni 8.00 8.78 5.15; Ni 7.48 2.39 -0.03; Ni 1.89 8.66 11.79; Ni 8.60 0.74 11.04; Ni 1.46 10.97 11.35; Ni 0.63 9.40 6.09; Ni 4.42 1.96 6.01; Ni 11.11 6.70 2.87; Ni 5.91 8.54 6.17; Ni 6.91 11.84 3.17; Ni 3.22 9.82 3.23; Ni 11.33 2.53 3.81; Ni 5.19 6.13 12.25; Ni 4.90 11.85 7.10; Ni 10.67 4.93 6.87; Ni 9.13 0.37 6.96; Ni 2.65 2.52 1.94; Ni 0.85 7.37 1.14; Ni 2.63 0.07 2.28; Ni 9.91 11.30 9.38; Ni 9.98 10.38 5.48; Ni 6.92 10.60 0.94; Ni 10.87 11.11 1.66; Ni 8.90 7.62 11.32; Ni 9.20 6.02 0.98; Ni 11.26 9.40 3.48; Ni 7.13 5.13 8.61; Ni 2.68 3.46 10.50; Ni 11.23 8.76 7.82; Ni 2.85 5.32 5.29; Ni 0.49 7.12 9.76; Zr 3.47 11.24 9.83; Zr 2.57 3.75 7.41; Zr 1.16 1.24 9.52; Zr 9.88 6.64 8.67; Zr 8.36 10.18 11.30; Zr 7.58 6.50 6.43; Zr 6.94 2.06 4.36; Zr 5.73 9.43 3.34; Zr 8.11 6.97 3.22; Zr 4.13 0.07 4.29; Zr 10.10 1.79 9.07; Zr 1.96 2.37 4.42; Zr 2.06 5.26 2.45; Zr 4.66 6.83 4.55; Zr 6.96 8.03 0.52; Zr 7.27 4.18 1.76; Zr 4.43 1.79 8.93; Zr 4.36 10.56 0.60; Zr 7.59 5.24 11.44; Zr 3.75 7.61 1.45; Zr 7.07 11.25 5.71; Zr 1.45 7.92 3.99; Zr 7.33 12.09 8.83; Zr 11.72 2.29 6.48; Zr 8.79 10.04 3.08; Zr 8.76 9.48 7.73; Zr 4.27 6.95 7.60; Zr 10.34 8.45 1.04; Zr 7.17 2.79 9.76; Zr 0.14 1.25 1.99; Zr 4.75 4.93 9.91; Zr 0.78 3.22 12.25; Zr 9.33 4.31 4.24; Zr 2.83 1.09 12.17; Zr 3.30 9.63 5.96; Zr 0.21 4.35 9.41; Zr 4.15 8.03 10.79; Zr 1.84 9.18 8.79; Zr 5.51 9.73 8.34; Zr 10.44 7.69 5.35; Zr 10.87 5.95 11.66; Zr 9.70 0.70 4.39; Zr 4.19 4.19 0.70; Zr 2.39 0.36 6.92; Zr 5.39 1.33 1.73; Zr 8.59 3.20 6.88; Zr 0.37 4.97 5.04; Zr 0.83 11.43 4.39; Zr 5.55 4.10 6.77; Zr 11.51 11.38 7.34; Zr 1.97 6.05 11.67; Zr 11.17 12.06 11.62; Zr 1.34 10.00 1.39; Zr 4.59 3.77 3.79; Zr 8.61 0.38 1.16; Zr 11.24 9.09 10.54; Zr 1.09 6.73 7.19; Zr 11.13 4.40 1.81; Zr 5.80 0.35 11.45; Zr 6.93 7.52 9.57; Zr 9.67 2.94 12.00"}], "run_times": ["r²SCAN relaxations of a host's cell, and its pressures in PBEsol and RPBE, in the DFT code (100 atoms): 48 s on one H100.", "r²SCAN relaxations of a host's cell, and its pressures in PBEsol and RPBE, in the DFT code, 3 runs (100 atoms): 50 to 65 s each on one H200.", "a search for open vacancies on the learned potential PET-MAD-S 1.6, 3 runs (100 atoms): 803 to 1,400 s each on 8 vCPUs (Intel Xeon).", "a search for paths on the learned potential PET-MAD-S 1.6, 3 runs (99 atoms): 1,815 to 2,268 s each on 4 vCPUs (AMD EPYC, Intel Xeon).", "r²SCAN relaxations and elastic bands in the DFT code, for a hop into a vacancy (99 atoms): 69 s on one H100.", "r²SCAN relaxations and elastic bands in the DFT code, for a hop into a vacancy, 11 runs (99 atoms): 30 to 80 s each on one H200.", "searches for lower electronic states, and single points in r²SCAN, PBEsol and RPBE, in the DFT code, 2 runs (100 atoms): 48 to 51 s each on one H100.", "searches for lower electronic states, and single points in r²SCAN, PBEsol and RPBE, in the DFT code (100 atoms): 46 s on one H200.", "r²SCAN relaxations at two volumes in the DFT code (100 atoms): 15 s on one H200."]}